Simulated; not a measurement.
{"formula": "Mg3Se2S", "space_group": "Immm", "property": "effective masses", "method": {"name": "r²SCAN without spin–orbit coupling or phonons, as the bare bands' conductivity masses, averaged over each edge's carriers at 300 K", "program": "The DFT code and BoltzTraP2 26.3.1", "known_error": "In our tests against HSE06 with spin–orbit coupling, r²SCAN's mean masses were 8% off for the electrons of 12 semiconductors and 13% off for the holes of nine, which were mostly too light."}, "notes": ["A carrier's mass is the harmonic mean over directions.", "The distance to the next band is the least at one k-point, among the states within 0.1 eV of the edge.", "Coordinates of k are in the reciprocal axes of the conventional cell.", "The remaining notes are on the crystal's structure and ground state.", "The gap in r²SCAN is typically 20 to 30% too narrow, by our tests."], "caution": "Some of these results are doubtful; see the notes after them.", "values": {"electron_mass_mₑ": 0.33, "electron_masses_by_direction_mₑ": {"along b": 0.32, "along a": 0.33, "along c": 0.33}, "electron_density_of_states_mass_mₑ": 0.66, "effective_density_of_conduction_states_at_300_K_per_cm3": 1.3e+19, "conduction_bottom_at": "zone-boundary point k = (0.5, 0, 0.5)", "distance_to_the_next_conduction_band_eV": 1.66, "hole_mass_mₑ": 0.73, "hole_masses_by_direction_mₑ": {"along a": 0.3, "along b": 1.3, "along c": 31}, "hole_density_of_states_mass_mₑ": 2.6, "effective_density_of_valence_states_at_300_K_per_cm3": 1.1e+20, "valence_top_at": "near k = (0, 0, 0.5)", "distance_to_the_next_valence_band_eV": 0.04}, "structure": {"cell": {"a": 3.803, "b": 5.39, "c": 11.43}, "sites": [["Mg", "2a", 0, 0, 0], ["Mg", "4i", 0, 0, 0.3417], ["Se", "4j", 0.5, 0, 0.1672], ["S", "2d", 0.5, 0, 0.5]], "relaxed_in": "r²SCAN", "starting_structure": "a calculated one from the Alexandria database"}, "ground_state": {"method": "r²SCAN", "program": "dft", "energy_above_hull_meV_per_atom": 18, "magnetic_order": "none"}, "notes_on_the_results": {"notes": ["HSE06 puts the conduction bottom at zone-boundary point k = (0, 0, 1), so the electrons' masses may differ from these.", "HSE06 puts the valence top at zone-boundary point k = (0, 0, 1), so the holes' masses may differ from these.", "With spin–orbit coupling the valence top is at Γ, so the holes' masses may differ from these."]}, "run_times": {"this_property": ["r²SCAN single point with band energies, 7 runs (6 atoms, 72 k-points): from 4 s (bands at 1 k-point) to 13 s (bands at 253 k-points) on 4 vCPUs (AMD EPYC), summing to 63 s.", "BoltzTraP2, band interpolation and Boltzmann transport (6 atoms, 4 bands, 640 irreducible k-points): 34 s on 4 vCPUs (AMD EPYC).", "Together these used 6.5 vCPU-minutes."]}}